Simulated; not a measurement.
{"formula": "AgIn3", "space_group": "Pm-3m", "property": "relaxed structure and formation energy", "method": {"name": "r²SCAN", "program": "dft", "known_error": "On alloys and other crystals with few anions or none in our tests, it missed measured formation enthalpies by 0.05 eV per atom and volumes by 1.5% on average. Its competing phases and elements may have used any of our builds. Put on one zero, their energies agreed within 0.13 meV per atom in nine of ten, but about one magnetic run in fifty ended in another state."}, "notes": ["A learned potential took the relaxation's first steps, and DFT finished it. No distortion of lower symmetry was looked for, except any that an order of spins or orbitals brings, so the crystal may be unstable against one.", "The hull is built from a list of measured and predicted phases of these elements, in the same method. Most of those were relaxed by a learned potential and then loosely by DFT, which in a few left the potential's cell as it was.", "In our tests the cohesive energies of 22 transition metals missed by 0.4 eV per atom on average, and a compound carries its elements' errors in proportion.", "The states at the Fermi level are averaged over about 0.1 eV.", "A label such as In1 counts that element's sites, in the structure's order.", "The formation energy is relative to fcc Ag and tetragonal In."], "values": {"formation_energy_eV_per_atom": -0.043, "energy_above_hull_meV_per_atom": 7, "cohesive_energy_eV_per_atom": 2.56, "band_gap_eV": 0.0, "states_at_fermi_level_per_eV_per_atom": 0.35, "unenhanced_sommerfeld_coefficient_mJ_per_K2_per_mol_of_atoms": 0.81, "density_g_per_cm3": 7.43, "volume_Å3_per_atom": 25.27, "magnetic_order": "none", "dimensions_of_bonding": 3, "is_polar": false, "nearest_neighbours_Å": {"Ag–In": 2.88, "In–In": 3.01}, "neighbours": {"Ag": "8 In at 2.88 Å [cube]", "In1": "8 In at 3.01 Å [cube]", "In2": "3 Ag at 2.88 Å and 7 In (1 at 3.01, 3 at 3.24 and 3 at 3.48 Å)"}, "lowest_mixture_of_other_formulas": [{"formula": "AgIn2", "space_group": "Fm-3m", "share_of_atoms": 0.75, "formation_energy_eV_per_atom": -0.066, "structure_is_by_analogy": true}, {"formula": "In", "share_of_atoms": 0.25}], "energy_above_that_mixture_meV_per_atom": 7}, "structure": {"cell": {"a": 6.718}, "sites": [["Ag", "3c", 0, 0.5, 0.5], ["In", "1a", 0, 0, 0], ["In", "8g", 0.2587, 0.2587, 0.2587]], "relaxed_in": "r²SCAN", "before_relaxation": {"source": "a guess, made by putting other elements into another crystal's structure, and relaxing or resizing it with learned potentials", "space_group": "Pm-3m", "cell": {"a": 6.712}, "sites": [["Ag", "3c", 0, 0.5, 0.5], ["In", "1a", 0, 0, 0], ["In", "8g", 0.2587, 0.2587, 0.2587]]}}, "notes_on_the_results": {"notes": ["The AgIn₂ in the mixture lies 19 meV per atom below a measured form, which is in space group I4/mcm (COD 1509415).", "Learned potentials relaxed some other structures of this formula and put them higher, and DFT didn't calculate them. The nearest are in space groups I4/mmm and P6_3/mmc, and are estimated to lie about 90 and 105 meV per atom higher.", "The relaxed crystal is itself among the listed phases, one built by analogy with a form of Ag₃In₈Ga.", "No moments survive from a start with parallel spins."]}, "run_times": {"relaxation_and_ground_state": ["The learned potential PET-MAD, first guess at the structure, which DFT may not use (12 atoms): 13 s on 4 vCPUs (Intel Xeon).", "r²SCAN single point, 4 runs (12 atoms): from 8 s (108 k-points, light settings) to 16 s (500 k-points) on 4 vCPUs (AMD EPYC), summing to 45 s.", "r²SCAN relaxation (12 atoms, 128 k-points, 4 steps): 19 s on 4 vCPUs (AMD EPYC).", "r²SCAN single point with band energies (12 atoms, 128 k-points, bands at 48 k-points): 20 s on 4 vCPUs (AMD EPYC).", "Together these used 6.5 vCPU-minutes."]}}